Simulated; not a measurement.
{"formula": "La4Os6O19", "space_group": "I23", "property": "electric field gradients and quadrupole couplings", "method": {"name": "r²SCAN", "program": "dft", "known_error": "These runs use the DFT code's usual PAW data, as the ground state did."}, "notes": ["The gradients are for atoms at rest. Vzz is the tensor's principal value of largest size. A coupling is the size of eQVzz/h, for the isotope's tabulated quadrupole moment Q (Stone, IAEA, INDC(NDS)-0833, 2021). A site's number counts its element's sites in the structure's order.", "Spin–orbit coupling is left out, which can move the gradients at and beside Os. In our tests it moved some heavy elements' by next to nothing, and Bi's in Bi₂Se₃ by over half.", "We haven't compared a gradient at Os with measurement, so the known error doesn't cover it.", "The gradient at Os depends on how its open d shell is filled, which spin–orbit coupling, left out here, can change. In our tests on four salts of Fe with nearly degenerate d orbitals, the splittings were mostly 1.6 to 3 times too large.", "The remaining notes are on the crystal's structure and ground state.", "Without a U, r²SCAN can turn an insulating oxide or halide with moments into a metal.", "The magnetic orders were compared without spin–orbit coupling, which is strong on Os, and can change which is lowest.", "r²SCAN can give a metal moments that are too large, or that the real one lacks, and can choose the wrong order."], "caution": "Some of these results are doubtful; see the notes after them.", "structure": {"cell": {"a": 9.048}, "sites": [["La", "8c", 0.1594, 0.1594, 0.1594], ["Os", "12e", 0.3649, 0.5, 0], ["O", "2a", 0, 0, 0], ["O", "12d", 0.3237, 0, 0], ["O", "24f", 0.0226, 0.3441, 0.7169]], "relaxed_in": "r²SCAN", "starting_structure": "a measured one from the Crystallography Open Database"}, "values": {"sites": {"La": {"Vzz_1e21_V_per_m2": 8.41, "asymmetry": 0.14, "isotope": "139La", "quadrupole_coupling_size_MHz": 41.9, "highest_NQR_line_MHz": 8.96}, "Os": {"Vzz_1e21_V_per_m2": 20.1, "asymmetry": 0.9, "Vzz_axis": "along ⟨100⟩", "isotope": "189Os", "quadrupole_coupling_size_MHz": 418, "highest_NQR_line_MHz": 235}, "O1": {"Vzz_1e21_V_per_m2": -0.03}, "O2": {"Vzz_1e21_V_per_m2": -9.6, "asymmetry": 0.08, "isotope": "17O", "quadrupole_coupling_size_MHz": 5.94, "highest_NQR_line_MHz": 1.78}, "O3": {"Vzz_1e21_V_per_m2": 7.64, "asymmetry": 0.53, "isotope": "17O", "quadrupole_coupling_size_MHz": 4.73, "highest_NQR_line_MHz": 1.35}}}, "ground_state": {"method": "r²SCAN", "program": "dft", "energy_above_hull_meV_per_atom": 0, "magnetic_order": "ferrimagnetic"}, "notes_on_the_results": {"notes": ["By Löwdin's projections in the DFT code, Os's d orbitals hold 5.93 electrons, and dxy + dx²−y² − (dxz + dyz)/2 − dz² is +0.33, with z along the axis of Vzz. These counts move charge from anions to cations, so they compare only between sites with like neighbours, and to about 0.03 electron. A positive imbalance makes Vzz more positive, but uneven p orbitals, which aren't counted, often outweigh it.", "At La, O1, O2 and O3, a coarser mesh of k-points may change the gradient by up to a quarter, or by 0.04 × 10²¹ V/m² where it is small.", "At O1 the asymmetry comes out as 0.33, and 17O's coupling and highest NQR line as 0.017 and 0.005 MHz. Only Vzz is given as a value, and it shows only that the gradient is near zero, since in a metal so small a one may be mostly the k-mesh's noise.", "The gradients are those of the magnetic state, whose order, uneven filling of the orbitals or slight distortion can give a site a gradient or an asymmetry that the structure's symmetry forbids. Where it makes a site's atoms differ, the largest is given. Vzz runs from −18.1 to +20.1 at Os, from −9.60 to −8.84 at O2 and from +7.31 to +7.64 at O3. An NQR line leaves out the hyperfine field of that order, which would split it.", "Where the asymmetry is near 1, Vzz's sign and axis say little.", "The remaining notes are on the crystal's structure and ground state.", "In its magnetic order, a distortion shifts atoms by up to 0.01 Å, which is averaged out in the structure that is given."]}, "run_times": {"this_property": ["r²SCAN single point with electric field gradients (29 atoms, 256 k-points, spin-polarised): 2.5 min on 16 vCPUs (Intel Xeon).", "r²SCAN single point with electric field gradients on a coarser k-mesh as a check (29 atoms, 192 k-points, spin-polarised): 4.3 min on 16 vCPUs (Intel Xeon).", "r²SCAN single point (29 atoms, 256 k-points, spin-polarised): 2.2 min on 16 vCPUs (AMD EPYC).", "Together these used 2.4 vCPU-hours."]}}